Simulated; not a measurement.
{"formula": "In2AsP", "space_group": "I-42d", "property": "point defect", "of": {"defect": "interstitial As"}, "method": {"name": "HSE06 supercell at one k-point, with the atoms held where r²SCAN+rVV10 left them after a search in PBEsol, and corrected for its size", "program": "VASP 6.6.1, with our DFT code for the band gap and the permittivities, and pydefect 0.10.1 for the correction", "known_error": "This sort of defect wasn't checked systematically, but donors' levels deeper than 0.1 eV were 0.3 eV from measured ones on average, and anion vacancies' 0.5 eV."}, "notes": ["Charges from +1 to −3 were calculated, in a supercell of 48 atoms whose images lie 11.2 Å apart. There, at one mean-value k-point, away from Γ, VASP relaxed 23 defect structures with PBEsol, and then, with r²SCAN+rVV10, the best at each charge that the defect held. A relaxation stops, often at its first step in the second functional, once it is predicted to gain under 4 meV more in the first or 8 meV in the second, and that gain is counted. One that runs out of steps may have up to 50 meV left. The size correction (after Kumagai and Oba) uses a static permittivity of 13.9.", "Only its likeliest places were calculated, so a lower one may have been missed. Only the nearest neighbours are listed, so longer bonds may be left out.", "A shallow level's depth isn't the hybrid's own, since the model takes its mass and permittivity from the study in r²SCAN."], "caution": "The crystal's structure or ground state is in some doubt; see the notes after the results.", "structure": {"cell": {"a": 5.984, "c": 11.958}, "sites": [["In", "8d", 0.2606, 0.25, 0.125], ["As", "4a", 0, 0, 0], ["P", "4b", 0, 0, 0.5]], "relaxed_in": "r²SCAN+rVV10", "starting_structure": "a calculated one from the Alexandria database"}, "values": {"host_band_gap_eV": 0.91, "stable_charges": [1, 0], "transition_levels": [{"charges": "+1/0", "above_valence_band_eV": 0.91, "below_conduction_band_eV": 0.0, "kind": "shallow donor"}]}, "ground_state": {"method": "r²SCAN+rVV10", "program": "our DFT code", "energy_above_hull_meV_per_atom": 2, "magnetic_order": "none"}, "notes_on_the_results": {"notes": ["VASP then ran HSE06 on three of the defect's structures and on the perfect cell, with the atoms held. Those are the states that were stable in r²SCAN or might become so, and the hybrid hasn't tested any other charge. The valence-band top is the perfect cell's highest level, moved by r²SCAN's step from its k-point to the true top, and the gap of 0.9 eV is HSE06's by our DFT code.", "As the Fermi level rises through the gap, the defect's charge goes from +1 to 0. (+1/0) is shallow: no deeper state of its electron was found, and a hydrogen-like model with a calculated band mass of 0.069 free-electron masses binds it by under 0.01 eV. No negative state was found to be stable in the gap (though the crossing (+1/−1) lies only 0.13 eV inside the conduction band).", "Counting from the valence-band top, the study from r²SCAN+rVV10's energies, in the same gap, has (+1/0) at 0.84 eV.", "At a charge of +1, it has 2 As at 2.43 to 2.48 Å and 1 In at 2.51 Å, and one In atom has moved 0.9 Å away from it.", "The remaining notes are on the crystal's structure and ground state.", "At its size, the gap in r²SCAN+rVV10 is typically 20 to 40% too narrow, by our tests, and can be under half the real one."]}, "run_times": {"this_property": ["Our DFT code, r²SCAN single point, 2 runs (8 atoms): 8 s (75 k-points) and 11 s (200 k-points) on 4 vCPUs (AMD EPYC).", "Our DFT code, r²SCAN single point with band energies, 3 runs (8 atoms): from 8 s (147 k-points, bands at 3 k-points) to 22 s (147 k-points, bands at 70 k-points) on 4 vCPUs (AMD EPYC), summing to 42 s.", "Our DFT code, HSE06 single point (8 atoms, 75 k-points): 27 s on 16 vCPUs (AMD EPYC).", "Our DFT code, r²SCAN DFPT Γ-point phonons, permittivity and Born charges with their ground state (8 atoms, 200 k-points, further k-points of its own for the field's response): 44 s on 16 vCPUs (AMD EPYC).", "pydefect, finite-size charge corrections, 31 runs: 2 to 4 s each on 4 vCPUs, summing to 72 s.", "Its runs, timed or not, include those on the perfect crystal, and the semilocal search for the defect's structures."]}}